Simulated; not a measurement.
{"formula": "ZrTeSe2", "space_group": "P2_1/m", "property": "optical response and colour of a metal", "method": {"name": "r²SCAN+rVV10", "program": "dft", "known_error": "In our tests on 21 metals, its reflectance near 633 nm missed the measured one by 4 percentage points in the median, but by 19 to 28 in copper, TiN and AuAl₂, and in an earlier test by 38 in VN."}, "notes": ["The spectrum is that of independent particles, without local fields or spin–orbit coupling. The free electrons' damping isn't calculated, but taken as 0.1 eV. The transitions between bands are smeared by 0.1 eV, and their lifetimes, which would smooth peaks and dips, are left out.", "A reflectance is a flat surface's at normal incidence, and the colour is that of its mirror reflection in daylight. They and ε are means over polarisations. The film is free-standing and has that mean ε, and the sunlight is AM1.5G. The sphere is far smaller than the wavelength, and a value for a range is a mean over photon energy. The dip is the lowest clear local minimum from 390 to 750 nm, and its place is only rough.", "Local fields would change ε most for light polarised perpendicular to its layers."], "caution": "The crystal's structure or ground state is in some doubt; see the notes after the results.", "structure": {"cell": {"a": 5.464, "b": 3.852, "c": 9.927, "beta": 99.87}, "sites": [["Zr", "2e", 0.2025, 0.25, 0.3494], ["Te", "2e", 0.6365, 0.25, 0.8499], ["Se", "2e", 0.0823, 0.25, 0.7999], ["Se", "2e", 0.731, 0.25, 0.4512]], "relaxed_in": "r²SCAN+rVV10", "starting_structure": "a calculated one from the Open Quantum Materials Database"}, "values": {"unscreened_plasma_energy_of_free_electrons_eV": null, "polarisation_of_plasmon_and_onset": "none, as they are those of the mean ε", "lowest_plasmon_eV": null, "interband_onset_eV": 0.58, "reflectance_percent": {"450 nm": 37, "550 nm": 39, "633 nm": 42, "650 nm": 43}, "permittivity_at_633_nm": {"ε1": 7.4, "ε2": 12}, "dip_in_reflectance": {"wavelength_nm": 460, "reflectance_percent": 37}, "interband_ε2": {"0.5 eV": 0.66, "0.75 eV": 2.6, "1 eV": 3.5, "1.25 eV": 7.4, "1.5 eV": 11, "2 eV": 12, "3 eV": 11, "5 eV": 9.5}, "colour_CIELAB": {"L*": 69, "a*": 2, "b*": 2, "C*": 3}, "sunlight_absorbed_by_an_opaque_piece_percent": 60, "daylight_through_a_10_nm_film_percent": 40, "width_of_hyperbolic_range_eV": 0.0, "absorption_of_a_small_sphere_in_water_um2_per_um3": {"400 to 700 nm": 8.1, "700 to 1350 nm": 1.6}, "mean_interband_ε2_from_800_to_2500_nm": 5.0}, "ground_state": {"method": "r²SCAN+rVV10", "program": "dft", "energy_above_hull_meV_per_atom": 46, "magnetic_order": "none"}, "notes_on_the_results": {"notes": ["In this method it is a semimetal, whose few free carriers depend on how the Fermi level is smeared. Their plasma energy comes out about 0.5 eV (0.7 along a, 0.5 along b and 0.2 perpendicular to the ab plane), which is too rough to count as a value, and the plasmon gets none either.", "Up to 8 eV, the mean ε₂ of the transitions between bands has local peaks of 18 at 1.8 eV and 14 at 3.5 eV. It first reaches 1 at 0.58 eV.", "At 633 nm, by axis, ε is −3.1 + 28i at 3° from a, 12 + 3.9i nearly perpendicular to the ab plane and 13 + 5.6i along b. Depending on the polarisation, the reflectance runs from 32 to 61%, a contrast of 29 points.", "The absorption of a small sphere of it in water has no strong, clear peak between 0.5 and 5 eV, but rises to 49 μm² per μm³ by 5 eV. The sphere's plasmon needs ε₁ near −3.5 and a small ε₂.", "From 4.13 eV to 5.59 eV, ε₁ is negative for one polarisation and positive for another, and that is the widest of several such stretches. But to count as hyperbolic it has to be larger in size than ε₂ in both, and no such range is 0.05 eV wide. Within that stretch it comes nearest at 4.76 eV, where ε is −5.4 + 12i along a and 3.7 + 9.2i perpendicular to the ab plane.", "The remaining notes are on the crystal's structure and ground state.", "The ground state's bands, in r²SCAN+rVV10, touch or overlap only slightly, and that functional can close a real gap."]}, "run_times": {"this_property": ["r²SCAN+rVV10 single point with independent-particle optics (8 atoms, 288 k-points, 129 bands, k·p interpolation between the k-points): 39 s on 16 vCPUs (AMD EPYC)."]}}